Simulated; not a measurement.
{"formula": "K3Nd2ErO6", "space_group": "C2/m", "property": "refractive index and optical absorption", "method": {"name": "r²SCAN by independent particles, moved to HSE06's gap, without excitons, local fields, phonons or spin–orbit coupling", "program": "our DFT code", "known_error": "We have no test with 4f electrons held in the core, and in our tests on 54 other crystals with direct gaps over 1.2 eV, it missed the refractive index measured below the gap by 3% on average."}, "notes": ["The 4f electrons of Nd and Er are held in the core, so every transition from or to them is missing, and the real crystal can absorb light below these onsets.", "Coordinates of k are in the reciprocal axes of the conventional cell.", "The remaining notes are on the crystal's structure and ground state.", "Nd and Er are calculated as trivalent, with their 4f electrons held in the core, so those moments and levels are left out. Their PAW files are pslibrary's, regenerated with an added f projector that was set by agreement with VASP.", "The gap in r²SCAN is usually too narrow, but the 4f levels that are left out, above all Pr's and Tb's, can really lie inside a wide gap, and make the real one narrower still."], "values": {"refractive_index_at_long_wavelengths": 1.83, "electronic_permittivity": 3.34, "refractive_index_at_589_nm": 1.86, "refractive_index_at_589_nm_by_polarisation": {"perpendicular to the ab plane": 1.8, "along a": 1.89, "along b": 1.89}, "birefringence_at_long_wavelengths": 0.085, "birefringence_at_589_nm": 0.092, "abbe_number": 38, "onset_of_direct_absorption_at_1_per_μm_eV": 5.36, "onset_above_band_gap_eV": 0.12, "onset_of_direct_absorption_at_10_per_μm_eV": 5.59, "direct_absorption_at_589_nm_per_μm": 0, "efficiency_of_an_ideal_solar_cell_0.5_μm_thick_by_direct_absorption_percent": 0.0}, "structure": {"cell": {"a": 6.153, "b": 10.66, "c": 6.552, "beta": 108.22}, "sites": [["K", "2a", 0, 0, 0], ["K", "4g", 0, 0.3361, 0], ["Nd", "4h", 0, 0.1668, 0.5], ["Er", "2d", 0, 0.5, 0.5], ["O", "4i", 0.2438, 0, 0.6895], ["O", "8j", 0.2229, 0.3404, 0.6902]], "relaxed_in": "r²SCAN", "starting_structure": "a calculated one from the Alexandria database"}, "ground_state": {"method": "r²SCAN", "program": "our DFT code", "energy_above_hull_meV_per_atom": 9, "magnetic_order_without_4f_moments": "none"}, "notes_on_the_results": {"notes": ["Every transition is moved up by 1.04 eV, which makes the least direct gap 5.33 eV, as in HSE06. The band gap in HSE06 is 5.24 eV, and without phonons nothing is absorbed between the two.", "The transition across r²SCAN's least direct gap, at the zone-boundary point k = (0.5, 0.5, −0.5), is weak: its Kane energy 2|p|²/m is 0.75 eV, as a mean over polarisations. That is summed over the 2 transitions within about 0.03 eV of the lowest. The first transition at that point whose mean Kane energy is 1 eV or more lies 2.55 eV higher.", "The polarisations' onsets lie close together: their spread, from where one reaches 1 per μm to where all do, is 0.05 eV.", "Up to 12 eV, the mean ε₂, smoothed by 0.1 eV, has peaks of 2.8 at 6.7 eV, 3.7 at 8.0 eV, 4.3 at 10.4 eV and 3.6 at 11.6 eV.", "The onsets share the error of HSE06's gap. In our tests on crystals other than halides to which it gave 4 to 6 eV, HSE06 missed 14 measured band gaps by 0.4 eV on average, nearly always too narrow, and 28 edges of absorption by as much, either way."]}, "run_times": {"this_property": ["Our DFT code, HSE06 single point with band energies (12 atoms, 3×3×3 k-mesh, bands at 8 k-points): 1.9 min on 16 vCPUs (Intel Xeon).", "Our DFT code, r²SCAN single point with independent-particle optics, 2 runs (12 atoms, 100 k-points): 30 s (1 k-point for the optics, 39 empty bands) and 12 min (57 empty bands, k·p interpolation between the k-points) on 4 vCPUs (Intel Xeon).", "Together these used 81 vCPU-minutes."]}}